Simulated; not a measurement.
{"formula": "BaMo2(PO4)3", "space_group": "R-3c", "property": "surface energy and work function", "of": {"face": "(1 0 -1 4)", "termination": "2 O, with Mo at 0.14 Å beneath it as cut"}, "method": {"name": "r²SCAN on a slab", "program": "dft", "known_error": "In our r²SCAN tests on four faces of Fe and Ni, work functions were 0.25 to 1.0 eV too low, and Fe's mean surface energy matched measurement; other magnets' are untested."}, "notes": ["The slab was started in the crystal's magnetic order, and no other was tried at the face.", "The surface stress is rough: in our test on one face of a metal, it went from 0.8 to 1.9 N/m with the mesh and the thickness.", "The moments are sizes, for each element's outermost atoms, however deep those lie. Each is within a sphere whose radius is about 0.4 of its atom's shortest bond, so a change in that bond at the face changes the value by that alone.", "The slab's atoms weren't shaken in DFT, so any distortion that orders the orbitals at the face may have been missed. In our tests with a U on six faces whose ions have a choice of orbitals, shaking lowered two surface energies, by 12 and 23%.", "The slab is bare and stoichiometric. A learned potential (PET-OMat) chose its cut and starting positions, from which r²SCAN relaxed it, with its middle held. A reconstruction may have been missed, and no other thickness was tried.", "The remaining notes are on the crystal's structure and ground state.", "Without a U, r²SCAN can turn an insulating oxide or halide with moments into a metal.", "r²SCAN can give a metal moments that are too large, or that the real one lacks, and can choose the wrong order."], "caution": "Some of these results are doubtful; see the notes after them.", "structure": {"cell": {"a": 8.615, "c": 23.853}, "sites": [["Ba", "6b", 0, 0, 0], ["Mo", "12c", 0, 0, 0.1505], ["P", "18e", 0.286, 0, 0.25], ["O", "36f", 0.0259, 0.1953, 0.9054], ["O", "36f", 0.0485, 0.216, 0.1978]], "relaxed_in": "r²SCAN", "starting_structure": "a measured one from the Crystallography Open Database", "slab": {"atoms": 108, "thickness_A": 13.9, "surface_cell": {"a": 8.6, "b": 12.8, "gamma": 90.0}}}, "values": {"surface_energy_J_per_m2": 0.89, "work_function_eV": 5.03, "tensile_surface_stress_averaged_over_directions_N_per_m": 0.0, "outer_atoms_move_out_from_slab_middle_A": {"O": {"least": -0.34, "greatest": -0.11}}, "moment_within_spheres_of_topmost_atoms_μB": {"Mo": 1.32}, "their_moment_within_spheres_in_the_crystal_μB": {"Mo": 1.4}}, "ground_state": {"method": "r²SCAN", "program": "dft", "energy_above_hull_meV_per_atom": 11, "magnetic_order": "ferromagnetic", "kind_of_order_is_decided_in_this_method": false}, "notes_on_the_results": {"notes": ["Relaxed in a learned potential, the crystal itself gains a little by distorting, which may have lowered this surface energy by up to 0.04 J/m².", "The cut breaks 7.3 Mo–O (2.06 Å) and 3.6 Ba–O (2.75 Å) bonds per nm², besides 3.6 Ba–O (3.44 Å) contacts, for the two new faces together.", "In r²SCAN+U (U = 2.7 eV on Mo) the crystal is a metal. Here it's relaxed and cut without the U, which our slabs keep only for closed shells, or for magnets with a clear gap. The slab's d or f electrons may still have settled in other orbitals than the crystal's, which isn't checked directly.", "The remaining notes are on the crystal's structure and ground state.", "Its volume ends 5% larger than in the measured structure from which it began, which is beyond the usual error.", "The magnetic order is undecided, since the lowest states are too close to rank with confidence.", "A distortion to a lower symmetry strains the crystal by up to 0.5% and shifts atoms by up to 0.04 Å, which is averaged out in the structure that is given.", "The ground state's Fermi level lies about 0.2 eV below a gap of about 1.6 eV, with 2 holes between them for every 36 atoms."]}, "run_times": {"this_property": ["The learned potential PET-OMat, first guess at the structure, which DFT may not use (36 atoms): 13 s on 4 vCPUs (AMD EPYC).", "The learned potential PET-OMat, screening and relaxations of candidate slabs, 4 runs: from 2.1 min (at most 96 atoms, 1 face) to 16 min (at most 200 atoms, 11 faces) on 16 vCPUs, summing to 25 min.", "r²SCAN relaxation in a fixed cell, 4 runs (spin-polarised, cell with vacuum): from 4.0 min (108 atoms, 15 k-points, 9 steps) to 12 min (72 atoms, 25 k-points, 12 steps) on 16 vCPUs (AMD EPYC), summing to 35 min.", "r²SCAN single point, 7 runs (spin-polarised): from 3.1 min (36 atoms, 490 k-points) to 7.7 min (72 atoms, 49 k-points, cell with vacuum) on 16 vCPUs (AMD EPYC), summing to 37 min.", "Together these used 26 vCPU-hours.", "These runs were for 4 cuts of its faces together."]}}